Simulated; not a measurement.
{"title": "A matched pair for the selective deposition of HfO₂: Hf(NMe₂)₄, with benzotriazole as the inhibitor, on Cu(111) and on SiO₂", "precursor": "Hf(NMe₂)₄ [tetrakis(dimethylamido)hafnium]", "inhibitor": "benzotriazole", "co-reactant": "H₂O [water]", "series": ["Selective deposition: Hf(NMe₂)₄ [tetrakis(dimethylamido)hafnium], after each inhibitor, on two surfaces. The first is bare Cu(111), and the second is amorphous SiO₂ with 4.1 OH per nm²"], "method": "Plane-wave PAW DFT, on periodic slabs. Learned potentials quenched any glass and proposed the poses and paths, and r²SCAN+rVV10 refined the lowest, so it gives the structures, bond lengths and charges. The other functionals' energies are single points on those structures, with hybrids only where the slab has a gap. A lower pose or path may exist, and only a few sorts of first reaction were searched. On a layer those were up to three sorts at what is left of the surface, and one attack on the inhibitor.", "known_errors": "Such calculations failed our test of whether they predict a measured selectivity. A kinetic rule, which we fixed beforehand, turned their energies into a call of growth on one surface, on the other, or with no selectivity. It was right for 22 of 50 published cases (44%), where always saying “no selectivity” is right for 25. Of the 25 selective cases it got 6 and had 3 backwards, and it called 9 of the other 25 selective. Where all the functionals agreed it was right for 19 of 38. On 24 further cases it got 11, as does that same guess. This tests the slabs, the energies and that rule together, and says nothing of any one energy's accuracy. The simpler comparisons of rates that are given here weren't tested themselves, and neither they nor the methods' agreement should be read as a forecast of whether or where a film grows. Each surface is one small, ideal patch, which is taken to stay as it is. A rate is that of the most reactive site that was found, however scarce, so a face with few such sites can seem as reactive as one with many. Steps, grain boundaries, dirt, later reactions, the precursor's decomposition in the gas and the growth of nuclei are left out, so a ratio of first steps' rates isn't a film's selectivity. This method's transition states missed our check against measurements: r²SCAN+rVV10 put 18 of 19, mostly of small molecules on silicon and metals, lower against the gas than experiments do, and was off by 0.38 eV on average (76% of their mean size, or 3.7 decades in a rate at 250 °C), and rev-vdW-DF2 by 0.30 eV (59%). A second check judged r²SCAN+rVV10's mean errors by pass marks that we fixed beforehand. Its measurements are mostly of small molecules, and its desorptions mostly of weakly bound ones, near 200 K. The 55 free-energy barriers to desorption from metals were 22% off, mostly too high, which passes, but is no better than guessing one value for all (rev-vdW-DF2 was 30% off, mostly too low, and misses). Without Au and Ag r²SCAN+rVV10's error is 32%, which would miss. The 31 on bare oxides and graphite were 18% off, which passes (rev-vdW-DF2 was 29% off, and misses). The 20 prefactors of desorption were 1.5 decades off, mostly too high, which only just passes, but is no better than guessing one value for all. The 16 free-energy barriers to a first reaction on metals were 26% off, mostly too low, which misses (rev-vdW-DF2 was 26% off, mostly too low, and misses). The 14 free-energy barriers to a layer's decomposition on metals were 51% off, mostly too high, which misses, and is no better than guessing one value for all (rev-vdW-DF2 was 50% off, and misses). The worst was four times too high, in a perfect layer that left its fragments no free site, and 3 more layers gave no value. The 10 chances that a precursor reacts at a collision were 4.2 decades off, too high in 8, which misses, and is no better than guessing one value for all (rev-vdW-DF2 was 4.0 decades off, too high in 8, and misses). About half of those references are our estimates from the dose that saturates a face, whereas the calculation is for its best site. The 12 chances that H₂ or CH₄ reacts at a collision with a metal were 1.6 decades off, too high in 12, which passes (rev-vdW-DF2 was 1.0 decades off, too high in 10, and passes). The 43 full layers' densities were 27% off, which misses. On metals the outcome was right for 42 of 43 molecules that react on heating, and 18 of 27 that leave whole, which misses. Another 5 of its slowest cases hadn't ended. No rate was checked for a precursor of Mo, Ru or Hf, on a native oxide, or for any precursor on a layer. The SiO₂ slab isn't in its lowest form. The values here count from the slab as it was prepared, unless they say otherwise.", "definitions": "Energies are electronic ones, in eV, with no zero-point term. A binding energy, a top and a reaction energy count from the surface and the molecule apart, and are negative where they lie lower. A reaction's top is its highest saddle, or what stands in for one, and its products may lie higher still. Its barrier is that top above the whole molecule's bound state, as it's given. No barrier was searched between that state and the gas or a path's start, so the desorption barrier is taken as the binding's size. A reaction's values are those of the site where its path was followed, and its product may lie lower at another. A table of the fastest reaction's rates takes each method's own fastest at each temperature. But on a layer each reaction's way in from the gas was followed too, and gives the top where it's the harder step. A layer's loss counts from the intact layer, with any co-reactant apart. It's that of one of the better-held molecules, so a weaker one may go sooner, and the last ones later. A method that has no value for it is given r²SCAN+rVV10's in the fates. Those and the uptakes are a freshly dosed layer's, before any co-reactant. A star marks what is bound to the surface, and ·H a molecule or ligand that has taken up a hydrogen.", "rates": {"about": "Rates are by transition-state theory, from each named method's energies on r²SCAN+rVV10's structures, with a value for each temperature. The spread is the range of the methods' logarithms. rev-vdW-DF2 and optB88-vdW are close kin, so their agreement shows little. Gases are ideal, with their translation, rigid rotation, symmetry number and spin. Calculated vibrations are r²SCAN+rVV10's harmonic ones, of the whole molecule and of the surface's light atoms that it engages. A small imaginary one counts as real, and any under 50 cm⁻¹ is raised to that. Estimated vibrations come from a rule of ours, which turns a gas's rigid motions into soft vibrations and is fitted to calculated ones, so their prefactors are only typical ones. On 919 calculated states, most of them outside that fit, it misses the free energy's thermal part by 12% on average (about 13-fold in a rate at 280 °C), and by far more with bulky ligands, so it's shifted to match a like calculated state where there is one. For a bulky precursor that is bonded or reacting on an insulator's layer, that shift instead comes from fits of ours to how tightly its structure is held, made on about 4,000 calculated states. With each face left out in turn, they miss those states' thermal part by 5% on average (about threefold in a rate at 250 °C). They're less sure in the most crowded states, and at a top that is no saddle. On a conductor's layer the same fits are used, and are less sure, since they were made on insulators. They're corrected there by half of their mean miss on the clean face, for that precursor or else for others. Every site is taken to cover 0.2 nm², to match the calculated one, to ignore its neighbours and to trap each molecule that strikes it while it's empty. Desorption follows from that by detailed balance. “At once” marks a constant over kT/h, about 10¹³ s⁻¹, where this theory fails and no spread is given. A reaction's rate is how fast an unreacted site is converted for good, if that were its only reaction. A product can fall back until its by-product leaves, or until a further step uses it up, which is assumed to take a second. Only the time that a site spends unreacted is counted, so a rate can exceed that step's. A reaction with no barrier, whose product lies below the bound molecule, is taken straight from the gas, with no wait as that molecule, so its rate is an upper limit. A layer's group that leaves as a molecule counts as lost only once it's in the gas. An H atom that splits off an arriving molecule on a metal is assumed not to return. The rate includes the wait for a molecule, so it can't exceed the collisions, and methods that all reach that limit may still differ on the barrier. Tunnelling, other conformers and a weakly bound molecule's free gliding are left out, so the spread isn't the whole error. These are single steps on an ideal face, and not rates of growth.", "celsius": [150, 250, 350], "pressures_Pa": {"precursor": 10, "inhibitor": 100, "co-reactant": 100}}, "surfaces": {"Cu(111)": {"is": "bare Cu(111)", "work_function_eV": {"r²SCAN+rVV10": 4.93}}, "SiO₂": {"is": "amorphous SiO₂ with 4.1 OH per nm²", "note": "This is one patch of 1.5 nm² of one glass, whose sites differ from each other and from other patches'. It has strained small rings, and hollows about 5 Å deep.", "slab's_band_edges_from_the_vacuum_eV": {"r²SCAN+rVV10": {"highest_filled": -8.15, "lowest_empty": -1.93}, "HSE06-D3(BJ)": {"highest_filled": -9.09, "lowest_empty": -1.75}}}}, "precursor_on_the_clean_surfaces": {"Cu(111)": "It isn't given here.", "SiO₂": "It isn't given here."}, "inhibitor_on_the_clean_surfaces": {"Cu(111)": {"cell": "0.88 nm², 64 atoms before the gas, 4×4 k-points and 510 eV", "whole_molecule": {"held_by": "2 bonds between its N and the face's Cu", "shortest_distances_Å": {"its N to the face's Cu": 2.09}, "bader_charge_of_the_bound_molecule_e": -0.05, "binding_energy_eV": {"r²SCAN+rVV10": -1.11, "rev-vdW-DF2": -0.79, "optB88-vdW": -0.88, "spread": "0.32 eV (29%)"}, "vibrations": "calculated", "desorption": {"log10_prefactor_per_second_at_250_C": 17.4, "log10_rate_constant_per_second": {"r²SCAN+rVV10": [5.4, 7.7, 9.2], "rev-vdW-DF2": [9.1, 10.7, 11.8], "optB88-vdW": [8.2, 10.0, 11.1], "spread": [3.7, 3.0, 2.6]}}}, "fastest_reaction_by_r²SCAN+rVV10_at_250_C": {"equation": "benzotriazole → C₆H₄N₃* + H*, by N–H scission", "doubts": ["Some of these results are doubtful; see the notes after them."], "sort": "scission of its N–H bond", "lengths_at_its_top_Å": {"N–H, parting": 1.43}, "bader_charge_of_the_gas's_atoms_at_its_end_e": -0.9, "reaction_energy_eV": {"r²SCAN+rVV10": -1.35, "rev-vdW-DF2": -0.89, "optB88-vdW": -0.95, "spread": "0.46 eV (34%)"}, "vibrations": "calculated", "log10_prefactor_per_second_at_250_C": 13.1, "notes_on_the_results": {"doubts": ["By r²SCAN+rVV10 at 250 °C its H could return within a second, so its rate holds only if that H is carried off."]}}, "other_reactions": [{"equation": "benzotriazole → C₆H₅N₃*, with its ring open", "r²SCAN+rVV10": {"reaction_energy_eV": -0.84}, "notes_on_the_results": {"doubts": ["At 250 °C its product mostly falls back."]}}, {"equation": "benzotriazole → C₆H₄N₃* + H*, by C–H scission", "r²SCAN+rVV10": {"reaction_energy_eV": -0.78}}]}, "SiO₂": {"whole_molecule": {"held_by": "2 hydrogen bonds between its N and the face's H", "shortest_distances_Å": {"its N to the face's H": 1.7}, "bader_charge_of_the_bound_molecule_e": 0.1, "binding_energy_eV": {"r²SCAN+rVV10": -1.44, "rev-vdW-DF2": -1.39, "optB88-vdW": -1.66, "HSE06-D3(BJ)": -1.55, "ωB97M-V": -1.43, "spread": "0.27 eV (19%)"}, "vibrations": "calculated", "desorption": {"log10_prefactor_per_second_at_250_C": 18.7, "log10_rate_constant_per_second": {"r²SCAN+rVV10": [2.7, 5.8, 7.9], "rev-vdW-DF2": [3.4, 6.4, 8.3], "optB88-vdW": [0.2, 3.7, 6.1], "HSE06-D3(BJ)": [1.4, 4.8, 7.0], "ωB97M-V": [2.9, 5.9, 8.0], "spread": [3.2, 2.7, 2.2]}}}, "fastest_reaction_by_r²SCAN+rVV10_at_250_C": {"equation": "OH* + benzotriazole → C₆H₄N₃* + H₂O", "sort": "condensation of its N–H with the face's O–H group", "lengths_at_its_top_Å": {"N–H, parting": 1.22, "Si–O, parting": 1.82, "H–O, forming": 1.28, "Si–N, forming": 1.91}, "reaction_energy_with_the_by_product_in_the_gas_eV": {"r²SCAN+rVV10": 0.19, "rev-vdW-DF2": 0.13, "optB88-vdW": -0.02, "HSE06-D3(BJ)": 0.1, "ωB97M-V": 0.19, "spread": "0.21 eV (111%)"}, "desorption_barrier_of_the_by_product_eV": {"r²SCAN+rVV10": 0.6, "rev-vdW-DF2": 0.55, "optB88-vdW": 0.6, "HSE06-D3(BJ)": 0.57, "ωB97M-V": 0.56, "spread": "0.05 eV (8%)"}, "vibrations": "calculated", "log10_prefactor_per_second_at_250_C": 12.7}, "other_reactions": [{"equation": "benzotriazole → C₆H₄N₃* + H*, by N–H scission, opening one of the face's Si–O bonds", "r²SCAN+rVV10": {"reaction_energy_eV": -0.47}, "notes_on_the_results": {"doubts": ["At 250 °C its product mostly falls back."]}}]}}, "inhibitor_layers": {"Cu(111)": {"form": "a layer of C₆H₄N₃ from benzotriazole, held by N–Cu bonds (benzotriazole → C₆H₄N₃* + ½ H₂)", "molecules_in_the_cell": 7, "molecules_per_nm2": 4.7, "height_Å": 6.9, "bonds_to_the_face": {"N–Cu": {"for_each_molecule": 2.4, "mean_Å": 2.02}}, "share_of_the_face_hidden_from_above": 0.97, "widest_opening_from_above_Å": 0.7, "widest_opening_with_one_missing_Å": 2.1, "energy_of_adding_the_first_eV": {"r²SCAN+rVV10": -1.03, "rev-vdW-DF2": -0.71, "optB88-vdW": -0.81, "spread": "0.32 eV (31%)"}, "loss_by_H₂O": {"equation": "C₆H₄N₃* + H₂O → benzotriazole + OH*", "doubts": ["Some of these results are doubtful; see the notes after them."], "note": "In r²SCAN+rVV10 its top is crossed far faster than this, and the rate is set by the escape of what leaves.", "reaction_energy_with_the_by_product_adsorbed_eV": {"r²SCAN+rVV10": -0.49, "rev-vdW-DF2": -0.32, "optB88-vdW": -0.36, "spread": "0.17 eV (35%)"}, "reaction_energy_with_the_by_product_in_the_gas_eV": {"r²SCAN+rVV10": 0.84, "rev-vdW-DF2": 0.78, "optB88-vdW": 1.0, "spread": "0.22 eV (26%)"}, "vibrations": "calculated", "log10_rate_per_molecule_per_second": {"r²SCAN+rVV10": [-2.0, -0.2, 1.0], "rev-vdW-DF2": [-1.4, 0.4, 1.5], "optB88-vdW": [-4.0, -1.7, -0.3], "spread": [2.6, 2.1, 1.8]}, "notes_on_the_results": {"doubts": ["This is of H₂O's binding. The face has rearranged under the bound molecule, in that 1 of its Cu–N bonds parted. The binding includes that, and no barrier to it was searched for."]}}}, "SiO₂": {"form": "a layer of C₆H₄N₃ from benzotriazole, held by N–Si bonds, in place of some of the face's OH (benzotriazole + OH* → C₆H₄N₃* + H₂O)", "molecules_in_the_cell": 3, "molecules_per_nm2": 2.1, "height_Å": 3.6, "bonds_to_the_face": {"N–Si": {"for_each_molecule": 1.0, "mean_Å": 1.79}}, "hydrogen_bonds": {"the face's O–H to its N": {"for_each_molecule": 1.0, "mean_Å": 1.79}}, "share_of_the_face_hidden_from_above": 0.64, "widest_opening_from_above_Å": 4.7, "widest_opening_with_one_missing_Å": 5.4, "face's_protons_left_in_the_cell": {"O–H": 3}, "energy_of_adding_the_first_eV": {"r²SCAN+rVV10": 0.12, "rev-vdW-DF2": 0.11, "optB88-vdW": -0.05, "HSE06-D3(BJ)": 0.04, "ωB97M-V": 0.16, "spread": "0.21 eV (175%)"}, "loss_by_heat": {"equation": "C₆H₄N₃* + H* → benzotriazole", "doubts": ["Some of these results are doubtful; see the notes after them."], "note": "In r²SCAN+rVV10 its top is crossed far faster than this, and the rate is set by the escape of what leaves.", "reaction_energy_with_the_by_product_adsorbed_eV": {"r²SCAN+rVV10": 1.84, "rev-vdW-DF2": 1.77, "optB88-vdW": 1.77, "HSE06-D3(BJ)": 1.94, "ωB97M-V": 1.64, "spread": "0.30 eV (16%)"}, "reaction_energy_with_the_by_product_in_the_gas_eV": {"r²SCAN+rVV10": 2.76, "rev-vdW-DF2": 2.63, "optB88-vdW": 2.88, "HSE06-D3(BJ)": 2.94, "ωB97M-V": 2.63, "spread": "0.31 eV (11%)"}, "vibrations": "calculated", "log10_rate_per_molecule_per_second": {"r²SCAN+rVV10": [-13.6, -7.5, -3.4], "rev-vdW-DF2": [-12.1, -6.3, -2.4], "optB88-vdW": [-15.0, -8.6, -4.4], "HSE06-D3(BJ)": [-15.7, -9.3, -4.9], "ωB97M-V": [-12.1, -6.3, -2.4], "spread": [3.6, 3.0, 2.5]}, "notes_on_the_results": {"doubts": ["One of its bonds parts where no saddle was located, so its saddle is that of another stage.", "The layer is crowded, in that its weakest molecule gains 0.4 eV less than a lone one in r²SCAN+rVV10. Any one molecule's loss can relieve that, so a fast loss may only thin the layer."]}}, "loss_by_H₂O": {"equation": "C₆H₄N₃* + H₂O → benzotriazole + OH*", "doubts": ["Some of these results are doubtful; see the notes after them."], "reaction_energy_with_the_by_product_in_the_gas_eV": {"r²SCAN+rVV10": -0.25, "rev-vdW-DF2": -0.22, "optB88-vdW": -0.03, "HSE06-D3(BJ)": -0.17, "ωB97M-V": -0.21, "spread": "0.22 eV (88%)"}, "vibrations": "calculated", "log10_rate_per_molecule_per_second": {"r²SCAN+rVV10": [2.3, 2.2, 2.1], "rev-vdW-DF2": [1.4, 1.4, 1.4], "optB88-vdW": [1.1, 1.2, 1.3], "HSE06-D3(BJ)": [0.9, 1.0, 1.1], "ωB97M-V": [0.6, 0.8, 0.9], "spread": [1.7, 1.4, 1.2]}, "notes_on_the_results": {"doubts": ["A stretch of its way has no located saddle, and a higher one may lie there.", "The layer is crowded, in that its weakest molecule gains 0.4 eV less than a lone one in r²SCAN+rVV10. Any one molecule's loss can relieve that, so a fast loss may only thin the layer."]}}, "notes_on_the_results": {"doubts": ["At 200 °C, with the inhibitor at 100 Pa and what it gives off at 0.1 Pa, this layer's free energy is about 0.7 eV a cell above that of the clean face, by r²SCAN+rVV10 and a lone molecule's thermal terms. So it would fill only with more of the inhibitor, or less of that gas."]}}}, "precursor_on_a_full_layer": {"Cu(111)": {"cell": "1.48 nm², with 199 atoms in the slab and its layer, 2×2 k-points and a cutoff of 510 eV", "whole_molecule": {"held_by": "no bond or hydrogen bond, going by distances", "shortest_distances_Å": {"its Hf to an inhibitor's H": 3.1}, "height_of_its_Hf_above_the_undisturbed_layer's_highest_heavy_atom_Å": 3.7, "bader_charge_of_the_bound_molecule_e": 0.01, "binding_energy_eV": {"r²SCAN+rVV10": -0.7, "rev-vdW-DF2": -0.59, "optB88-vdW": -0.88, "spread": "0.29 eV (41%)"}, "vibrations": "estimated", "desorption": {"log10_rate_constant_per_second": {"r²SCAN+rVV10": [12.1, "at once", "at once"], "rev-vdW-DF2": ["at once", "at once", "at once"], "optB88-vdW": [9.9, 11.7, 12.9]}}}}, "SiO₂": {"note": "These take the layer as given, though r²SCAN+rVV10 doesn't show it to stay at 150 °C.", "whole_molecule": {"held_by": "no bond or hydrogen bond, going by distances", "shortest_distances_Å": {"its H to an inhibitor's N": 2.53}, "height_of_its_Hf_above_the_undisturbed_layer's_highest_heavy_atom_Å": 0.5, "bader_charge_of_the_bound_molecule_e": 0.02, "binding_energy_eV": {"r²SCAN+rVV10": -0.86, "rev-vdW-DF2": -0.78, "optB88-vdW": -1.23, "HSE06-D3(BJ)": -0.95, "ωB97M-V": -1.01, "spread": "0.45 eV (52%)"}, "vibrations": "estimated", "desorption": {"log10_prefactor_per_second_at_250_C": 19.1, "log10_rate_constant_per_second": {"r²SCAN+rVV10": [10.2, 11.9, 13.0], "rev-vdW-DF2": [11.1, 12.7, "at once"], "optB88-vdW": [5.7, 8.3, 10.0], "HSE06-D3(BJ)": [9.1, 11.1, 12.3], "ωB97M-V": [8.4, 10.5, 11.9], "spread": [5.4, 4.4, null]}}}, "fastest_reaction_by_r²SCAN+rVV10_at_250_C": {"equation": "O–H* + Hf(NMe₂)₄ → O–Hf(NMe₂)₃* + HNMe₂", "sort": "exchange of its NMe₂ with the face's O–H", "lengths_at_its_top_Å": {"O–H, parting": 0.97, "H–N, forming": 2.5, "Hf–O, forming": 2.44}, "reaction_energy_with_the_by_product_in_the_gas_eV": {"r²SCAN+rVV10": -1.42, "rev-vdW-DF2": -1.2, "optB88-vdW": -1.56, "HSE06-D3(BJ)": -1.44, "ωB97M-V": -1.6, "spread": "0.40 eV (28%)"}, "desorption_barrier_of_the_by_product_eV": {"r²SCAN+rVV10": 0.66, "rev-vdW-DF2": 0.53, "optB88-vdW": 0.73, "HSE06-D3(BJ)": 0.55, "ωB97M-V": 0.71, "spread": "0.20 eV (30%)"}, "vibrations": "calculated and estimated", "log10_prefactor_per_second_at_250_C": 10.5}, "other_reactions": [{"equation": "[C₆H₄N₃]* + Hf(NMe₂)₄ → NMe₂* + [C₆H₄N₃]Hf(NMe₂)₃, where the inhibitor's group is in square brackets", "doubts": ["Some of these results are doubtful; see the notes after them."], "r²SCAN+rVV10": {"reaction_energy_with_the_by_product_in_the_gas_eV": -0.51}, "notes_on_the_results": {"doubts": ["Its saddle is so flat that the precursor's and the reacting atoms' vibrations show no unstable mode, so it may be only a shoulder."]}}]}}, "precursor_on_a_layer_with_one_molecule_missing": {"Cu(111)": {"cell": "1.48 nm², with 186 atoms in the slab and its layer, 2×2 k-points and a cutoff of 510 eV", "whole_molecule": {"held_by": "no bond or hydrogen bond, going by distances", "shortest_distances_Å": {"its H to an inhibitor's H": 2.19}, "height_of_its_Hf_above_the_undisturbed_layer's_highest_heavy_atom_Å": 2.9, "bader_charge_of_the_bound_molecule_e": -0.01, "binding_energy_eV": {"r²SCAN+rVV10": -0.66, "rev-vdW-DF2": -0.54, "optB88-vdW": -0.89, "spread": "0.35 eV (53%)"}, "vibrations": "estimated", "desorption": {"log10_rate_constant_per_second": {"r²SCAN+rVV10": [12.6, "at once", "at once"], "rev-vdW-DF2": ["at once", "at once", "at once"], "optB88-vdW": [9.8, 11.6, 12.8]}}}, "fastest_reaction_by_r²SCAN+rVV10_at_250_C": {"equation": "Hf(NMe₂)₄ → C₈H₂₃HfN₄* + H*, by C–H scission", "doubts": ["Some of these results are doubtful; see the notes after them."], "sort": "scission of one of its C–H bonds", "lengths_at_its_top_Å": {"C–H, parting": 1.73}, "reaction_energy_eV": {"r²SCAN+rVV10": -0.37, "rev-vdW-DF2": -0.14, "optB88-vdW": -0.53, "spread": "0.39 eV (105%)"}, "vibrations": "estimated", "log10_prefactor_per_second_at_250_C": 10.2, "notes_on_the_results": {"doubts": ["The search moved inhibitors by up to 1.7 Å across the face, and the energies include that. No barrier to those moves was calculated, so the layer may block more than this shows."]}}, "other_reactions": [{"equation": "[C₆H₄N₃]* + Hf(NMe₂)₄ → NMe₂* + [C₆H₄N₃]Hf(NMe₂)₃*, where the inhibitor's group is in square brackets", "doubts": ["Some of these results are doubtful; see the notes after them."], "r²SCAN+rVV10": {"reaction_energy_eV": 0.63}, "notes_on_the_results": {"doubts": ["At 250 °C its product mostly falls back.", "Its saddle wasn't followed down to the reactants and the products."]}}]}}, "comparison": {"about": "These are calculated steps on ideal slabs, and no forecast of whether or where a film grows, even where the methods agree. A rule that we built on such steps called 22 of 50 published cases of selective deposition rightly (44%), where always saying “no selectivity” gets 25. What follows comes from the same states as the rates above. The precursor's uptake is how often an empty site gains it for at least a second. Where the bound molecule stays that long, every collision is assumed to count, less any that a calculated saddle before that state turns back. Otherwise it's the collisions times the chance of its likeliest reaction that leaves its central atom there. It has a range where a product can fall back or carry that atom off, or where the whole molecule, if it ignored its neighbours, would fill most sites but leaves within a second, as the further step that uses that state up takes a second or no time. Where r²SCAN+rVV10 has a by-product leave within that second, its calculated exit is the further step, and gives no range. By our own criterion the inhibitor stays where a lone molecule takes the layer's form within 100 s at 100 Pa, and then can't return to the gas within a second. A form that loses an H to a metal, or an acidic one to a bare metallic nitride's N or a metal's adsorbed O (whose hop to the metal is assumed), stays instead unless it's over 0.2 eV uphill in free energy, with that H adsorbed or gone as H₂ at 0.1 Pa, and always where we lack the H's energy. The layer is then taken to be complete, unless heat removes one of its molecules, or takes one over the top of a scission on a metal (other than a β hydrogen's), within a second, which may only thin it, and the precursor then has no rate. Nor has it where a form that wouldn't last crosses such a top, or loses one of two fragments other than H, sooner than it returns to the gas. Otherwise, where no form stays the surface is taken to be clean, though a few molecules may still break there, and where only another form does, whose layer wasn't calculated, the precursor has no rate. A layer is full by our own cut-off on what a further molecule gains, and a missing molecule's site is as it was before the inhibitor came. Further bonds, cross-links and reactions of a molecule's leftover ligands are left out, and only a few sorts of loss were searched. A form that has given off a by-product is assumed not to return, though on a hydroxylated oxide it might, by taking a neighbouring OH's proton.", "the_inhibitor's_fate": {"Cu(111)": {"note": "These leave out its decomposition, which has no calculated rate.", "r²SCAN+rVV10": ["stays unless it decomposes", "stays unless it decomposes", "stays unless it decomposes"], "rev-vdW-DF2": ["stays unless it decomposes", "stays unless it decomposes", "stays unless it decomposes"], "optB88-vdW": ["stays unless it decomposes", "stays unless it decomposes", "stays unless it decomposes"]}, "SiO₂": {"r²SCAN+rVV10": ["reacts too slowly to stay", "stays only if its by-product can't return", "stays only if its by-product can't return"], "rev-vdW-DF2": ["stays only if its by-product can't return", "stays only if its by-product can't return", "stays only if its by-product can't return"], "optB88-vdW": ["reacts too slowly to stay", "stays but may not fill its layer", "stays but may not fill its layer"], "HSE06-D3(BJ)": ["reacts too slowly to stay", "stays but may not fill its layer", "stays but may not fill its layer"], "ωB97M-V": ["reacts too slowly to stay", "stays only if its by-product can't return", "stays only if its by-product can't return"]}}, "at_250_C": {"the inhibitor": "By r²SCAN+rVV10, on Cu(111) the inhibitor stays unless it decomposes, and on SiO₂ it stays only if its by-product can't return. On Cu(111) the layer's form lasts only if the H that it loses is carried off. On Cu(111) H₂O removes a better-held molecule of the layer in about 10^0 s (C₆H₄N₃* + H₂O → benzotriazole + OH*, +0.8 eV). What that leaves can differ from the calculated gap. On Cu(111) no rate is given for the layer's loss by heat. On SiO₂ H₂O removes a better-held molecule of the layer in very roughly 10^-2 s (C₆H₄N₃* + H₂O → benzotriazole + OH*, -0.3 eV), which may only thin it, as it's crowded. What that leaves can differ from the calculated gap. On SiO₂ the full layer's free energy is about 0.7 eV a cell above that of the clean face, with its by-product at 0.1 Pa, so it may not fill."}}, "run_times": {"about": "Measured hours of all the calculations that this pair draws on, most of which other records share. A card is a GPU.", "programs": ["dft", "dft", "PET-MAD-S 1.6.0", "dft-python", "simple-dftd3 1.7"], "r²SCAN+rVV10": {"core_hours": 1139.1}, "rev-vdW-DF2": {"core_hours": 181.61}, "optB88-vdW": {"core_hours": 197.24}, "HSE06-D3(BJ)": {"core_hours": 2.0, "card_hours": 0.21}, "ωB97M-V": {"core_hours": 4.71, "card_hours": 0.5}, "searches, and other runs": {"core_hours": 867.46, "card_hours": 0.27}}}